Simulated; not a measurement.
{"material": "amorphous Fe₆₈B₁₂Nb₁₂Co₈", "nominal_atomic_percent": {"B": 12.0, "Co": 8.0, "Fe": 68.0, "Nb": 12.0}, "how_its_cells_were_made": "The learned potential PET-OMat-S 1.0 cooled 4 melts of about 100 atoms (starting temperature 3000 to 3500 K) at 83 to 95 K/ps, with its pressure corrected to DFT's, to 45% of their starting temperature, and then to 300 K in a few ps. VASP, in r²SCAN at one k-point, with collinear spin from a ferromagnetic start, then relaxed each glass's atoms and volume at 0 K. So fast a quench leaves more disorder than a real glass has, and the composition may really crystallise or unmix.", "cell": "Number 4 of 4. One cell's values scatter about the glass's.", "atoms_in_the_cell": {"B": 12, "Co": 8, "Fe": 68, "Nb": 12}, "structure": {"method": "A learned potential's quench, relaxed in r²SCAN by VASP.", "cubic_cell_side_angstrom": 10.595, "positions_angstrom": {"B": [[5.48, 9.29, 2.44], [4.88, 6.1, 8.47], [5.28, 10.0, 9.9], [2.75, 8.97, 5.64], [1.24, 2.93, 1.59], [5.7, 4.9, 4.55], [1.05, 7.3, 8.45], [9.73, 5.08, 3.28], [2.07, 4.44, 8.61], [4.15, 1.88, 3.6], [6.66, 8.94, 9.06], [5.03, 1.99, 5.08]], "Co": [[2.09, 0.87, 7.14], [0.46, 10.12, 3.07], [7.38, 10.03, 1.96], [9.69, 10.46, 0.84], [1.41, 10.29, 5.1], [0.16, 2.16, 10.49], [9.17, 8.83, 2.66], [3.5, 10.37, 2.71]], "Fe": [[6.03, 0.02, 8.15], [3.43, 0.05, 9.27], [9.06, 3.16, 3.45], [9.32, 6.48, 1.63], [8.58, 0.56, 6.54], [6.96, 6.86, 8.6], [1.52, 5.76, 4.66], [4.7, 8.92, 4.56], [2.12, 9.04, 7.77], [1.02, 0.3, 9.33], [5.95, 5.68, 6.59], [0.9, 5.93, 2.3], [0.04, 10.4, 7.12], [9.98, 5.09, 5.74], [4.48, 7.57, 2.35], [8.31, 5.48, 10.12], [1.35, 5.71, 7.22], [5.49, 5.05, 2.35], [3.51, 0.62, 5.13], [2.84, 6.4, 9.04], [1.97, 8.45, 10.04], [4.16, 9.82, 6.92], [8.6, 3.09, 9.8], [0.27, 6.41, 10.28], [5.72, 0.44, 3.47], [3.98, 6.14, 4.05], [2.1, 1.68, 3.21], [9.14, 0.46, 9.11], [10.53, 1.53, 4.98], [5.28, 0.45, 1.12], [9.8, 7.05, 4.01], [8.39, 8.97, 7.61], [10.06, 4.13, 1.16], [6.1, 8.59, 0.47], [8.43, 0.71, 3.71], [1.62, 10.38, 1.06], [6.25, 3.43, 6.1], [10.52, 4.35, 8.83], [0.42, 8.26, 1.32], [4.58, 8.25, 8.9], [7.84, 4.55, 1.82], [7.3, 2.1, 8.0], [10.46, 8.83, 8.99], [10.14, 2.21, 7.77], [8.24, 1.83, 1.32], [7.19, 0.3, 10.29], [0.76, 3.64, 3.69], [4.63, 2.58, 1.78], [8.24, 4.63, 7.45], [6.2, 4.32, 8.69], [2.72, 1.87, 0.55], [5.3, 6.39, 0.06], [3.79, 4.54, 7.52], [1.59, 4.34, 0.07], [6.44, 3.32, 0.39], [2.2, 2.44, 8.91], [6.08, 8.27, 6.8], [5.1, 1.73, 9.78], [9.53, 6.66, 8.16], [9.62, 9.53, 4.98], [8.52, 2.76, 5.72], [2.8, 6.59, 0.92], [7.82, 5.05, 4.58], [7.34, 8.99, 4.4], [3.79, 9.07, 0.69], [8.19, 7.02, 6.1], [6.13, 6.94, 4.57], [10.46, 1.63, 2.28]], "Nb": [[7.09, 7.19, 2.31], [3.69, 3.82, 4.97], [6.32, 0.35, 5.8], [6.51, 2.86, 3.54], [3.59, 7.01, 6.38], [0.47, 7.83, 6.16], [1.46, 3.27, 6.45], [4.03, 4.2, 10.06], [2.17, 8.08, 3.52], [8.52, 8.29, 10.43], [4.4, 2.1, 7.34], [2.91, 4.33, 2.3]]}}, "density": {"method": "The volume that VASP's r²SCAN gave after the learned potential's quench.", "known_error": "Against 31 measured amorphous metals it was 3% high on average, and its root-mean-square error in a change was 9%.", "g_per_cm3": 7.7}}